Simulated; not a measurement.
{"formula": "LiScMo2O8", "space_group": "P-3m1", "property": "spin–orbit splittings at the band edges", "method": {"name": "r²SCAN with spin–orbit coupling", "program": "dft", "known_error": "In our tests on 11 semiconductors with no atom heavier than tellurium, r²SCAN's split-off energies were typically 5% under the measured ones (in Carrier and Wei, arXiv:cond-mat/0403409), while its gaps are usually too narrow, and its spin splittings have had only one test against measurement (Sakano et al., arXiv:1205.3005)."}, "notes": ["The bands, and so the gap, were made self-consistent with spin–orbit coupling, with no atom moved.", "The crystal has an inversion, which with time reversal keeps every level twofold, so no band's spins are split.", "Coordinates of k are in the reciprocal axes of the conventional cell.", "The remaining notes are on the crystal's structure and ground state.", "In a wide-gap oxide of Ti, V, Nb, Ta, Mo or W, the gap in r²SCAN is typically 0 to 15% below the measured edge of absorption, by our tests."], "values": {"r²SCAN_gap_without_the_coupling_eV": 4.11, "r²SCAN_gap_with_the_coupling_eV": 4.1, "valence_top_at": "near k = (0.42, 0, 0.12)", "conduction_bottom_at": "near k = (0, 0, 0.17)", "valence_spin_splitting_meV": 0, "valence_spin_splitting_coefficient_α_eV_Å": 0, "conduction_spin_splitting_meV": 0, "conduction_spin_splitting_coefficient_α_eV_Å": 0}, "structure": {"cell": {"a": 5.78, "c": 5.823}, "sites": [["Li", "1a", 0, 0, 0], ["Sc", "1b", 0, 0, 0.5], ["Mo", "2d", "1/3", "2/3", 0.1862], ["O", "2d", "1/3", "2/3", 0.8941], ["O", "6i", 0.1619, 0.8381, 0.2743]], "relaxed_in": "r²SCAN", "starting_structure": "a calculated one from the Open Quantum Materials Database"}, "ground_state": {"method": "r²SCAN", "program": "dft", "energy_above_hull_meV_per_atom": 50, "magnetic_order": "none"}, "notes_on_the_results": {"notes": ["Without the coupling, neither edge is a threefold level that lies clear of the other bands, so no split-off energy is given."]}, "run_times": {"this_property": ["r²SCAN+SOC single point with band energies (12 atoms, 4×4×4 k-mesh, with a search for the band edges over many further k-points): 6 s on 16 vCPUs (Intel Xeon)."]}}